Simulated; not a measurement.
{"formula": "CaAl2O4", "space_group": "P2_1/m", "property": "point defect", "of": {"defect": "Al on Ca's site"}, "method": {"name": "DD-RSH-CAM supercell at one k-point, with the atoms held where r²SCAN left them after a search in PBEsol, and corrected for its size", "program": "VASP 6.6.1, with our DFT code for the band gap and the permittivities, and pydefect 0.10.1 for the correction", "known_error": "This sort of defect wasn't checked systematically, but donors' levels deeper than 0.1 eV were 0.4 eV from measured ones on average, and anion vacancies' 0.2 eV."}, "notes": ["Charges from +1 to −3 were calculated, in a supercell of 112 atoms whose images lie 11.0 Å apart. There, at one mean-value k-point, away from Γ, VASP relaxed 17 defect structures with PBEsol, and then, with r²SCAN, the best at each charge that the defect held. A relaxation stops, often at its first step in the second functional, once it is predicted to gain under 4 meV more in the first or 8 meV in the second, and that gain is counted. One that runs out of steps may have up to 50 meV left. The size correction (after Kumagai and Oba) uses a static permittivity of 8.9 to 10.4 by axis.", "The remaining notes are on the crystal's structure and ground state.", "The gap in r²SCAN is typically 20 to 30% too narrow, by our tests."], "caution": "Some of these results are doubtful; see the notes after them.", "structure": {"cell": {"a": 5.559, "b": 3.762, "c": 7.052, "beta": 101.4}, "sites": [["Ca", "2e", 0.2312, 0.25, 0.4282], ["Al", "2e", 0.3464, 0.25, 0.8712], ["Al", "2e", 0.8442, 0.25, 0.8877], ["O", "2e", 0.0424, 0.25, 0.6969], ["O", "2e", 0.1433, 0.25, 0.0746], ["O", "2e", 0.5568, 0.25, 0.6934], ["O", "2e", 0.6421, 0.25, 0.0715]], "relaxed_in": "r²SCAN", "starting_structure": "a calculated one from the Materials Project"}, "values": {"host_band_gap_eV": 8.77, "stable_charges": [1, 0, -1, -2], "transition_levels": [{"charges": "+1/0", "above_valence_band_eV": 6.11, "below_conduction_band_eV": 2.66}, {"charges": "0/-1", "above_valence_band_eV": 6.46, "below_conduction_band_eV": 2.31}, {"charges": "-1/-2", "above_valence_band_eV": 7.9, "below_conduction_band_eV": 0.87}]}, "ground_state": {"method": "r²SCAN", "program": "our DFT code", "energy_above_hull_meV_per_atom": 0, "magnetic_order": "none"}, "notes_on_the_results": {"notes": ["VASP then ran DD-RSH-CAM on five of the defect's structures and on the perfect cell, with the atoms held. Those are the states that were stable in r²SCAN or might become so, and the hybrid hasn't tested any other charge. The valence-band top is the perfect cell's highest level, moved by r²SCAN's step from its k-point to the true top, and the gap of 8.8 eV is DD-RSH-CAM's by our DFT code. DD-RSH-CAM's share of exact exchange falls from 100% at short range to 32% at long range, which is the inverse of the crystal's electronic permittivity, and is half way between at 0.3 Å.", "As the Fermi level rises through the gap, the defect's charge goes from +1 to 0, then −1, then −2. (+1/0) lies 6.11 eV above the valence-band top and 2.66 eV below the conduction-band bottom. (0/−1) lies 6.46 eV above the valence-band top and 2.31 eV below the conduction-band bottom. (−1/−2) lies 7.90 eV above the valence-band top and 0.87 eV below the conduction-band bottom.", "Counting from the valence-band top, the study from r²SCAN's energies, in HSE06's gap of 6.9 eV, has (+1/0) at 4.89 eV; (0/−1) at 5.35 eV; (−1/−2) at 6.56 eV. That puts (+1/0) 1.99 eV, (0/−1) 1.53 eV and (−1/−2) 0.33 eV below HSE06's conduction-band bottom.", "At a charge of +1, it has 4 O at 1.85 to 1.91 Å, where Ca had 7 O at 2.33 to 2.47 Å, and lies 0.6 Å off the site, and one O atom has moved 0.7 Å towards the defect's site. At a charge of 0, with one unpaired electron and 53% of the atoms' spin on one Al, it has 4 O at 1.88 to 2.54 Å, where Ca had 7 O at 2.33 to 2.47 Å, and lies 0.7 Å off the site. At a charge of −1, it has 2 O at 1.96 Å, where Ca had 7 O at 2.33 to 2.47 Å, and lies 0.6 Å off the site. At a charge of −2, with one unpaired electron, it has 2 O at 1.98 Å, where Ca had 7 O at 2.33 to 2.47 Å, and lies 0.7 Å off the site.", "This Al has its usual valence at a charge of +1, so at −2 the last electrons may be trapped on the host's atoms beside it. Places off the site weren't searched at a charge of +1, and so small an ion may lie lower at one. Only the nearest neighbours are listed, so longer bonds may be left out.", "In the study in r²SCAN, the last electron at a charge of −2 is bound hardly more deeply, if at all, than one that traps itself in the perfect crystal, which gains 0.47 eV with its self-interaction avoided. So it may belong or pass to the host, and that charge may not be stable. In our tests on nine oxides of Zn, Cd or main-group metals, DD-RSH-CAM's gap was always wider than the measured one, by 0.7 eV on average. So this gap may be too wide, and levels may lie nearer one edge or both than is given."]}, "run_times": {"this_property": ["Our DFT code, r²SCAN DFPT permittivity and Born charges with their ground state (14 atoms, 60 k-points, further k-points of its own for the field's response): 9 s on 16 vCPUs (AMD EPYC).", "Our DFT code, RPA@r²SCAN dielectric matrix at one q-point with its ground state (14 atoms, 4 k-points, 1,298 empty bands, 150 eV screening cutoff): 14 s on 16 vCPUs (AMD EPYC).", "Our DFT code, DD-RSH-CAM single point (14 atoms, 36 k-points): 20 s on 16 vCPUs (AMD EPYC).", "Our DFT code, DD-RSH-CAM's screened stand-in single point with band energies (14 atoms, 36 k-points, bands at 4 k-points): 32 s on 16 vCPUs (AMD EPYC).", "Our DFT code, r²SCAN single point (14 atoms, 60 k-points): 4 s on 4 vCPUs (AMD EPYC).", "Our DFT code, HSE06 single point with band energies (14 atoms, 36 k-points, bands at 4 k-points): 27 s on 16 vCPUs (AMD EPYC).", "Our DFT code, r²SCAN single point with band energies (14 atoms, 128 k-points, bands at 4 k-points): 10 s on 4 vCPUs (AMD EPYC).", "Our DFT code, r²SCAN DFPT Γ-point phonons, permittivity and Born charges with their ground state (14 atoms, 60 k-points, further k-points of its own for the field's response): 17 s on 16 vCPUs (AMD EPYC).", "pydefect, finite-size charge corrections, 22 runs: 2 to 3 s each on 4 vCPUs, summing to 49 s.", "Its runs, timed or not, include those on the perfect crystal, and the semilocal search for the defect's structures."]}}